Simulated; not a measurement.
{"formula": "AgCuCdSiTe4", "space_group": "I-4", "property": "point defect", "of": {"defect": "Al on Si's site"}, "method": {"name": "DD-RSH-CAM supercell at one k-point, with the atoms held where r²SCAN+rVV10 left them after a search in PBEsol, and corrected for its size", "program": "VASP 6.6.1, with our DFT code for the band gap and the permittivities, and pydefect 0.10.1 for the correction", "known_error": "Four deep acceptors' levels were 0.4 to 1.2 eV deeper than measured."}, "notes": ["Charges from +1 to −1 were calculated, in a supercell of 48 atoms whose images lie 11.5 Å apart. There, at one mean-value k-point, away from Γ, VASP relaxed six defect structures with PBEsol, and then, with r²SCAN+rVV10, the best at each charge that the defect held. A relaxation stops, often at its first step in the second functional, once it is predicted to gain under 4 meV more in the first or 8 meV in the second, and that gain is counted. One that runs out of steps may have up to 50 meV left. The size correction (after Kumagai and Oba) uses a static permittivity of 11.9 to 12.7 by axis.", "Only the nearest neighbours are listed, so longer bonds may be left out.", "The remaining notes are on the crystal's structure and ground state.", "r²SCAN+rVV10 puts Cu's and Ag's filled d levels too high, so such a compound's gap is typically 0.6 to 1.1 eV too narrow, and can close.", "With spin–orbit coupling a gap in r²SCAN+rVV10 is usually too narrow, so it needn't be nearer the real one than the gap without."], "caution": "Some of these results are doubtful; see the notes after them.", "structure": {"cell": {"a": 6.231, "c": 12.021}, "sites": [["Ag", "2a", 0, 0, 0], ["Cu", "2b", 0, 0, 0.5], ["Cd", "2c", 0, 0.5, 0.25], ["Si", "2d", 0, 0.5, 0.75], ["Te", "8g", 0.2151, 0.2581, 0.6214]], "relaxed_in": "r²SCAN+rVV10", "starting_structure": "a calculated one from the Open Quantum Materials Database"}, "values": {"host_band_gap_eV": 1.38, "stable_charges": [0, -1], "transition_levels": [{"charges": "0/-1", "above_valence_band_eV": null, "below_conduction_band_eV": null}]}, "ground_state": {"method": "r²SCAN+rVV10", "program": "our DFT code", "energy_above_hull_meV_per_atom": 12, "magnetic_order": "none"}, "notes_on_the_results": {"notes": ["VASP then ran DD-RSH-CAM on two of the defect's structures and on the perfect cell, with the atoms held. Those are the states that were stable in r²SCAN or might become so, and the hybrid hasn't tested any other charge. The valence-band top is the perfect cell's highest level, moved by r²SCAN's step from its k-point to the true top, and the gap of 1.4 eV is DD-RSH-CAM's by our DFT code. These values leave out spin–orbit coupling, which narrows the ground state's gap by 0.18 eV. DD-RSH-CAM's share of exact exchange falls from 100% at short range to 10% at long range, which is the inverse of the crystal's electronic permittivity, and is half way between at 0.4 Å. In our tests DD-RSH-CAM gives Cu₂O its measured gap, but makes those of CuCl, CuBr and CuI 0.5 to 0.8 eV too wide.", "A carrier is widely spread in the hybrid. In so small a cell its exchange with itself and the size correction then make its level too deep, so that isn't settled. In our tests such acceptors came out 0.15 to 0.35 eV deeper than measured.", "As the Fermi level rises through the gap, the defect's charge goes from 0 to −1. (0/−1) isn't settled, and came out 0.22 eV above the valence-band top and 1.16 eV below the conduction-band bottom. No positive state was found to be stable in the gap.", "Counting from the valence-band top, the study from r²SCAN+rVV10's energies, in HSE06's gap of 1.2 eV, has (0/−1) shallow, about 0.037 eV from the valence-band top by a hydrogen-like model.", "At a charge of −1, it has 4 Te at 2.61 Å, where Si had 4 Te at 2.54 Å. At a charge of 0, with one unpaired electron and 44% of the atoms' spin on eight Te, it has 4 Te at 2.61 Å, where Si had 4 Te at 2.54 Å.", "At a charge of 0 a carrier has a wide orbital, which in so small a cell gains up to 0.16 eV too much by exchange with itself, so it may be bound that much less."]}, "run_times": {"this_property": ["Our DFT code, r²SCAN DFPT permittivity and Born charges with their ground state (8 atoms, 200 k-points, further k-points of its own for the field's response): 80 s on 16 vCPUs (AMD EPYC).", "Our DFT code, RPA@r²SCAN dielectric matrix at one q-point with its ground state (8 atoms, 4 k-points, 973 empty bands, 150 eV screening cutoff): 29 s on 16 vCPUs (AMD EPYC).", "Our DFT code, DD-RSH-CAM single point (8 atoms, 75 k-points): 91 s on 16 vCPUs (AMD EPYC).", "Our DFT code, DD-RSH-CAM's screened stand-in single point with band energies (8 atoms, 75 k-points, bands at 1 k-point): 1.9 min on 16 vCPUs (AMD EPYC).", "Our DFT code, r²SCAN single point, 2 runs (8 atoms): 13 s (36 k-points) and 16 s (200 k-points) on 4 vCPUs.", "Our DFT code, r²SCAN single point with band energies, 3 runs (8 atoms): from 21 s (5×5×5 k-mesh, bands at 3 k-points) to 62 s (5×5×5 k-mesh, bands at 87 k-points) on 4 vCPUs (Intel Xeon), summing to 1.8 min.", "Our DFT code, HSE06 single point with band energies (8 atoms, 75 k-points, bands at 1 k-point): 65 s on 16 vCPUs (AMD EPYC).", "Our DFT code, HSE06 single point (8 atoms, 75 k-points): 52 s on 16 vCPUs (AMD EPYC).", "Our DFT code, r²SCAN DFPT Γ-point phonons, permittivity and Born charges with their ground state (8 atoms, 200 k-points, further k-points of its own for the field's response): 1.9 min on 16 vCPUs (AMD EPYC).", "pydefect, finite-size charge corrections, 6 runs: 2 to 3 s each on 4 vCPUs, summing to 17 s.", "Its runs, timed or not, include those on the perfect crystal, and the semilocal search for the defect's structures."]}}